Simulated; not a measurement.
{"formula": "Sr2MnIrO6", "space_group": "I4/m", "property": "Bader charges", "method": {"name": "r²SCAN+U (U = 1.7 eV on Mn), with Bader's analysis of the density", "program": "our DFT code", "known_error": "In our tests on over 100 crystals, our DFT code's and VASP's mean charges of an element differed by 0.01 e in the median, and by about 0.3 e at most, in perchlorates, where our DFT code's match a calculation with all the electrons."}, "notes": ["A Bader charge is not an oxidation state: in a salt it's usually smaller, and in an alloy it also counts how the atoms share the space.", "Our own script averages the atoms' charges, and gives any maximum of the density on a bond between two like atoms of a non-metal or metalloid to those atoms.", "Electrons between the atoms, as in an electride, count as an atom's unless the density has a maximum there.", "The values leave out spin–orbit coupling.", "The remaining notes are on the crystal's structure and ground state.", "The magnetic orders were compared without spin–orbit coupling, which is strong on Ir, and can change which is lowest.", "r²SCAN+U can choose the wrong magnetic order, or give one to a crystal that really has none."], "caution": "The crystal's structure or ground state is in some doubt; see the notes after the results.", "structure": {"cell": {"a": 5.408, "c": 8.318}, "sites": [["Sr", "4d", 0, 0.5, 0.25], ["Mn", "2a", 0, 0, 0], ["Ir", "2b", 0, 0, 0.5], ["O", "4e", 0, 0, 0.2664], ["O", "8h", 0.1954, 0.2981, 0]], "relaxed_in": "r²SCAN+U (U = 1.7 eV on Mn)", "starting_structure": "a calculated one from the Alexandria database"}, "values": {"mean_charges_e": {"Sr": 1.63, "Mn": 1.83, "Ir": 2.02, "O": -1.19}, "mean_basin_volumes_Å3": {"Sr": 15.4, "Mn": 7.8, "Ir": 11.0, "O": 12.0}}, "ground_state": {"method": "r²SCAN+U", "program": "our DFT code", "energy_above_hull_meV_per_atom": 19, "magnetic_order": "antiferromagnetic", "kind_of_order_is_decided_in_this_method": false}, "notes_on_the_results": {"notes": ["The remaining notes are on the crystal's structure and ground state.", "The Mn and Ir ions lie on a symmetry axis and, by a rough count from the net moment, may have their d level partly filled. Uniform strains that split it led to no clearly lower state, but no run started from a Jahn–Teller distortion that alternates from ion to ion. So r²SCAN+U could have missed a gap that needs such a distortion, or an order of the orbitals or charges.", "The crystal comes out as a metal with its U, which suits insulators: a U favours moments, and an order of charges or orbitals that would open a gap can be missed."]}, "run_times": {"this_property": ["Our DFT code, r²SCAN+U single point with Bader charges (20 atoms, 392 k-points, spin-polarised): 28 s on 16 vCPUs (AMD EPYC)."]}}